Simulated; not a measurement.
{"formula": "Pd6PtSi", "space_group": "R-3", "property": "electric field gradients and quadrupole couplings", "method": {"name": "r²SCAN", "program": "our DFT code", "known_error": "These runs use's own PAW data, which differ from the ground state's."}, "notes": ["The gradients are for atoms at rest. Vzz is the tensor's principal value of largest size. A coupling is the size of eQVzz/h, for the isotope's tabulated quadrupole moment Q (Stone, IAEA, INDC(NDS)-0833, 2021).", "Spin–orbit coupling is left out, which can move the gradients at and beside Pt. In our tests it moved some heavy elements' by next to nothing, and Bi's in Bi₂Se₃ by over half.", "We haven't compared a gradient at Pt with measurement, so the known error doesn't cover it."], "caution": "Some of these results are doubtful; see the notes after them.", "structure": {"cell": {"a": 7.397, "c": 7.704}, "sites": [["Pd", "18f", 0.0386, 0.2467, 0.6989], ["Pt", "3a", 0, 0, 0], ["Si", "3b", 0, 0, 0.5]], "relaxed_in": "r²SCAN", "starting_structure": "a calculated one from the Alexandria database"}, "values": {"sites": {"Pd": {"Vzz_1e21_V_per_m2": 7.58, "asymmetry": 0.16, "isotope": "105Pd", "quadrupole_coupling_size_MHz": 121, "highest_NQR_line_MHz": 36.1}, "Pt": {"Vzz_1e21_V_per_m2": -0.82, "asymmetry": 0.0, "Vzz_axis": "along c"}, "Si": {"Vzz_1e21_V_per_m2": -2.39, "asymmetry": 0.0}}}, "ground_state": {"method": "r²SCAN", "program": "our DFT code", "energy_above_hull_meV_per_atom": 81, "magnetic_order": "none"}, "notes_on_the_results": {"notes": ["At Pt, a coarser mesh of k-points changes the gradient by 10%.", "By Löwdin's projections in our DFT code, Pt's d orbitals hold 9.09 electrons, and dxy + dx²−y² − (dxz + dyz)/2 − dz² is −0.04, with z along the axis of Vzz. These counts move charge from anions to cations, so they compare only between sites with like neighbours, and to about 0.03 electron. A positive imbalance makes Vzz more positive, but uneven p orbitals, which aren't counted, often outweigh it.", "The gradient at Pd and Pt is what is left of large parts that cancel. In our repeats of gradients over 0.3 × 10²¹ V/m² that passed our other checks, our DFT code's and VASP's sizes differed by over a quarter at 3 of 36 sites of Pd.", "At Pd and Si, a coarser mesh of k-points may change the gradient by up to a quarter, or by 0.04 × 10²¹ V/m² where it is small."]}, "run_times": {"this_property": ["Our DFT code, r²SCAN single point with electric field gradients (8 atoms, 3,456 k-points): 46 s on 16 vCPUs (Intel Xeon).", "Our DFT code, r²SCAN single point with electric field gradients on a coarser k-mesh as a check (8 atoms, 2,000 k-points): 1.7 min on 4 vCPUs (Intel Xeon).", "Our DFT code, r²SCAN single point (8 atoms, 896 k-points): 62 s on 4 vCPUs (Intel Xeon).", "Together these used 23 vCPU-minutes."]}}